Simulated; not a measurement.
{"formula": "Sb2Se", "space_group": "C2/m", "property": "orbital make-up of the electronic states", "method": {"name": "r²SCAN+rVV10, with Löwdin's projections of the states", "program": "our DFT code", "known_error": "In our tests on 61 crystals, our DFT code and VASP agreed within 0.05 eV on a centre and 1 point on a share nine times in ten, but another choice of orbitals often changes a share by 10 to 60% of itself, and typically moves a centre by 0.1 eV, or by 0.3 for an early metal's d and 0.7 for a metal's p."}, "notes": ["Our DFT code projects the states on free atoms' orbitals, made orthogonal by Löwdin's method, and our own script averages over energy, so counts and shares are approximate.", "A shell's centre is the mean energy of the middle 80% of its filled states, over all its element's atoms, and its marks are the means around their 10% and 90% points. Its count includes its share of the bonds, so a formally empty shell has one too.", "Energies are from the Fermi level, and states are counted down to −17 eV. A shell may have gaps between its marks, so its centre is a mean and needn't be a level. Weight in a distant band can pull a mark far out, and the centre too.", "Densities of states are of both spins, and are converged to about 5%, except beside narrow peaks and in dips. Those at the Fermi level are averaged over about 0.1 eV, so beside a steep edge they take in its tail.", "The rest of the states lies in shells that aren't named, such as most elements' outer s, or in no orbital, as between the atoms.", "These states are calculated without spin–orbit coupling, which would split Sb 5p and Se 4p."], "caution": "The crystal's structure or ground state is in some doubt; see the notes after the results.", "values": {"filled_shells": {"Sb 5s": {"electrons_per_atom": 1.8, "centre_eV": -9.23, "lower_mark_eV": -12.2, "upper_mark_eV": -3.4}, "Sb 5p": {"electrons_per_atom": 3.0, "centre_eV": -3.67, "lower_mark_eV": null, "upper_mark_eV": -1.0}, "Se 4p": {"electrons_per_atom": 4.4, "centre_eV": -3.25, "lower_mark_eV": -6.5, "upper_mark_eV": -1.3}}, "states_at_the_fermi_level_per_eV_per_atom": 0.31, "mean_states_per_eV_per_atom_in_ranges_from_the_fermi_level": {"−1.5 to 0 eV": 0.41, "−0.3 to 0 eV": 0.3, "0 to 0.3 eV": 0.32, "0 to 1.5 eV": 0.41}, "shares_at_the_fermi_level_percent": {"Sb 5p": 69, "Se 4p": 15, "Sb 5s": 11, "the rest": 5}, "states_at_the_fermi_level_per_eV_per_atom_of_its_element": {"Sb 5s": 0.053, "Sb 5p": 0.32, "Se 4p": 0.14}}, "structure": {"cell": {"a": 13.522, "b": 4.201, "c": 6.1, "beta": 97.49}, "sites": [["Sb", "2a", 0, 0, 0], ["Sb", "2c", 0, 0, 0.5], ["Sb", "4i", 0.3346, 0, 0.0046], ["Se", "4i", 0.3526, 0, 0.4387]], "relaxed_in": "r²SCAN+rVV10", "starting_structure": "a calculated one from the Alexandria database"}, "ground_state": {"method": "r²SCAN+rVV10", "program": "our DFT code", "energy_above_hull_meV_per_atom": 76, "magnetic_order": "none"}, "notes_on_the_results": {"notes": ["Part of Sb 5p lies far down, among the s bands, which pull its lower mark down to −9.0 eV, so that isn't given as a value.", "Within 1.5 eV of the Fermi level the density of states, per eV and atom and averaged over about 0.1 eV, is highest (0.67) at the lower end of that range. Within 1.5 eV of the Fermi level it is lowest (0.30) at −0.85 eV.", "The remaining notes are on the crystal's structure and ground state.", "Another structure of this formula, one built by analogy with a form of Sb₂Te, in space group P-3m1, whose strongest bonds, judged by their lengths, form layers, lies 54 meV per atom below the crystal."]}, "run_times": {"this_property": ["Our DFT code, r²SCAN+rVV10 single point with density of states (6 atoms, 486 k-points, 2,816-point k-mesh for the density of states): 41 s on 16 vCPUs (AMD EPYC)."]}}